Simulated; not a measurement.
{"material": "AlN with Sc on 16.7% of the cation sites, stress-free", "series": ["AlN with n Sc on cation sites, in a cell of 48 formula units, stress-free: the number n changes", "AlN with 8 X on cation sites, in a cell of 48 formula units, stress-free: the element X changes", "AlN with 8 Sc on cation sites, in a cell of 48 formula units, stress-free: the dopants' arrangement changes"], "method": "Plane-wave PAW DFT in our DFT code, with static nuclei, in a neutral periodic cell of 48 formula units, Al40Sc8N48. Structures were searched with the learned potential PET-MAD, which also proposed the steps, and relaxed on r²SCAN+rVV10's forces at the k-point (¼, ¼, ¼). Values in r²SCAN, PBEsol and LDA are each relaxed again in that functional, on its own lattice, and HSE06's are single points on the r²SCAN+rVV10 structures. Energies, gaps and charges are taken on four k-points that include Γ, after a search for lower electronic states, which also tries spin in the main method, and in the others if the gap is narrow. A gap is between the last filled and the first empty level there, a defect's included. The smooth cutoff is centred at 570 eV, or 510 eV in HSE06. The cell's size and c/a are free, and it keeps its hexagonal or cubic shape. The cations are in one fixed quasi-random arrangement. Coordinations are Hoppe's effective ones, with their weighted bond lengths. The layered structure is the wurtzite's own cell, relaxed with each column's mean buckling held at zero, so it needn't be a minimum. Rock salt and zinc blende have a quasi-random arrangement of their own. Two cells' levels are lined up by the mean electrostatic potential at their N atoms. There is no vibrational, surface or interface energy.", "known_errors": ["The checks against measurements give mean differences, for r²SCAN+rVV10 unless another method is named. Our marks were set beforehand. A value's is in brackets, and changes between compositions or stresses have to be within 50% of their size, with 80% going the right way.", "The lattice constant a, against AlScN and GaScN films: 0.8% off on 13 values (mark 1%); the changes are 31% off; 9 of 9 go the right way. This met our marks.", "The ratio c/a, against AlScN, AlBN, GaScN and ZnMgO films: 0.9% off on 20 values (mark 1.5%); the changes are 33% off; 12 of 12 go the right way. This met our marks.", "The HSE06 gap, against AlScN, AlBN, AlYN and ZnMgO films: 12% off on 13 values (mark 10%); the changes are 39% off; 7 of 8 go the right way. This missed our marks.", "The dopant's share past which rock salt is lower than wurtzite, against where it first appears in films: 33% off on 4 values (mark 25%). This missed our marks. It's 49% against 35 to 40% in AlScN, 37% against 58% in ZnMgO, and 19% against 30% in AlCrN.", "Other dopants weren't checked, nor the effects of vacancies or strain.", "VASP's r²SCAN+rVV10 differs by 1% on 7 energies (of 339 meV per formula unit on average).", "In undoped crystals, on 33 energies (of 350 meV per formula unit on average), the differences from the RPA are 3% for r²SCAN+rVV10, 5% for r²SCAN, 9% for PBEsol, 6% for LDA and 4% for HSE06.", "A doped cell's stress-free phases are searched twice, the second time harder. So a lower form may remain.", "Another quasi-random arrangement of the dopants changed 36 energies between phases by 5% on average, and 27 meV per formula unit at most."], "energy_over_the_wurtzite_phase_meV_per_formula_unit": {"layered hexagonal (held flat)": {"r²SCAN+rVV10": 142.7, "r²SCAN": 153.3, "PBEsol": 105.3, "LDA": 98.0, "HSE06": 140.6, "methods_agree_on_the_sign": "yes"}, "rock salt": {"r²SCAN+rVV10": 206.4, "r²SCAN": 250.1, "PBEsol": 118.4, "LDA": 99.6, "HSE06": 204.3, "methods_agree_on_the_sign": "yes"}, "zinc blende": {"r²SCAN+rVV10": 76.1, "r²SCAN": 75.8, "PBEsol": 70.7, "LDA": 72.6, "HSE06": 80.3, "methods_agree_on_the_sign": "yes"}}, "lowest_of_these": {"r²SCAN+rVV10": "wurtzite", "r²SCAN": "wurtzite", "PBEsol": "wurtzite", "LDA": "wurtzite", "HSE06": "wurtzite"}, "changes": {"from": "AlN, stress-free", "the layered hexagonal (held flat) phase's energy over the wurtzite phase's, in meV per formula unit": {"r²SCAN+rVV10": -74.7, "r²SCAN": -74.1, "PBEsol": -79.4, "LDA": -83.2, "HSE06": -75.3, "methods_agree_on_the_sign": "yes"}, "the rock salt phase's energy over the wurtzite phase's, in meV per formula unit": {"r²SCAN+rVV10": -94.5, "r²SCAN": -92.1, "PBEsol": -90.3, "LDA": -94.4, "HSE06": -86.1, "methods_agree_on_the_sign": "yes"}, "the zinc blende phase's energy over the wurtzite phase's, in meV per formula unit": {"r²SCAN+rVV10": 28.2, "r²SCAN": 27.5, "PBEsol": 26.2, "LDA": 27.5, "HSE06": 28.0, "methods_agree_on_the_sign": "yes"}, "the wurtzite phase's gap, in eV": {"r²SCAN+rVV10": -0.63, "r²SCAN": -0.62, "PBEsol": -0.37, "LDA": -0.69, "HSE06": -0.47, "methods_agree_on_the_sign": "yes"}, "the wurtzite phase's last filled and first empty levels, in eV": {"HSE06": [-0.05, -0.52]}}, "phases": {"wurtzite": {"search": "PET-MAD relaxed 51 starts, of which 51 kept this phase, and r²SCAN+rVV10 refined 2.", "r²SCAN+rVV10": {"a_A": 3.18, "c_A": 4.997, "c_over_a": 1.571, "mean_u": 0.3872, "least_and_most_buckling_of_a_column_A": [0.35, 0.62], "volume_per_cation_site_A3": 21.88, "by_element": {"Al": {"coordination": 4.0, "bond_A": 1.898, "bader_charge_e": 2.5}, "Sc": {"coordination": 4.0, "bond_A": 2.063, "bader_charge_e": 1.89}, "N": {"coordination": 3.9, "bond_A": 1.915, "bader_charge_e": -2.4}}}, "r²SCAN": {"a_A": 3.184, "c_A": 5.007}, "PBEsol": {"a_A": 3.187, "c_A": 4.997}, "LDA": {"a_A": 3.163, "c_A": 4.953}, "gap_eV": {"r²SCAN+rVV10": 4.26, "r²SCAN": 4.28, "PBEsol": 3.74, "LDA": 3.73, "HSE06": 5.16}}, "layered hexagonal (held flat)": {"r²SCAN+rVV10": {"a_A": 3.359, "c_A": 4.212, "c_over_a": 1.254, "mean_u": 0.5, "least_and_most_buckling_of_a_column_A": [0.0, 0.0], "volume_per_cation_site_A3": 20.58, "by_element": {"Al": {"coordination": 4.6, "bond_A": 1.961, "bader_charge_e": 2.52}, "Sc": {"coordination": 4.9, "bond_A": 2.093, "bader_charge_e": 1.88}, "N": {"coordination": 4.6, "bond_A": 1.978, "bader_charge_e": -2.41}}}, "r²SCAN": {"a_A": 3.362, "c_A": 4.219}, "PBEsol": {"a_A": 3.368, "c_A": 4.208}, "LDA": {"a_A": 3.342, "c_A": 4.168}, "gap_eV": {"r²SCAN+rVV10": 2.56, "r²SCAN": 2.57, "PBEsol": 2.15, "LDA": 2.1, "HSE06": 3.46}, "last_filled_and_first_empty_levels'_shifts_from_the_wurtzite_phase_eV": {"HSE06": [1.32, -0.38]}}, "rock salt": {"search": "PET-MAD relaxed 51 starts, of which 51 kept this phase, and r²SCAN+rVV10 refined 2.", "r²SCAN+rVV10": {"a_A": 4.127, "volume_per_cation_site_A3": 17.57, "by_element": {"Al": {"coordination": 5.9, "bond_A": 2.043, "bader_charge_e": 2.54}, "Sc": {"coordination": 5.9, "bond_A": 2.139, "bader_charge_e": 1.89}, "N": {"coordination": 5.9, "bond_A": 2.056, "bader_charge_e": -2.43}}}, "r²SCAN": {"a_A": 4.132}, "PBEsol": {"a_A": 4.131}, "LDA": {"a_A": 4.097}, "gap_eV": {"r²SCAN+rVV10": 2.6, "r²SCAN": 2.62, "PBEsol": 2.1, "LDA": 2.05, "HSE06": 3.45}, "last_filled_and_first_empty_levels'_shifts_from_the_wurtzite_phase_eV": {"HSE06": [1.07, -0.64]}}, "zinc blende": {"search": "PET-MAD relaxed 51 starts, of which 51 kept this phase, and r²SCAN+rVV10 refined 2.", "r²SCAN+rVV10": {"a_A": 4.448, "volume_per_cation_site_A3": 22.0, "by_element": {"Al": {"coordination": 4.0, "bond_A": 1.901, "bader_charge_e": 2.49}, "Sc": {"coordination": 4.0, "bond_A": 2.06, "bader_charge_e": 1.87}, "N": {"coordination": 3.9, "bond_A": 1.918, "bader_charge_e": -2.38}}}, "r²SCAN": {"a_A": 4.454}, "PBEsol": {"a_A": 4.455}, "LDA": {"a_A": 4.419}, "gap_eV": {"r²SCAN+rVV10": 3.6, "r²SCAN": 3.63, "PBEsol": 3.05, "LDA": 3.06, "HSE06": 4.35}, "last_filled_and_first_empty_levels'_shifts_from_the_wurtzite_phase_eV": {"HSE06": [-0.23, -1.04]}}}, "r²SCAN+rVV10_structure_of_the_wurtzite_phase": {"cell_A": [[9.54, 0.0, 0.0], [0.0, 11.016, 0.0], [0.0, 0.0, 9.993]], "fractional_positions": {"Al": "0.0019 0.0007 0.0009; 0.1644 0.2480 0.9997; 0.9991 0.1635 0.2508; 0.1618 0.4107 0.2493; 0.9953 0.0004 0.5015; 0.1604 0.2498 0.5010; 0.9984 0.1665 0.7505; 0.1621 0.4121 0.7526; 0.0051 0.5025 0.9980; 0.1610 0.7534 0.0016; 0.0025 0.6710 0.2513; 0.1599 0.9209 0.2490; 0.9962 0.4995 0.5046; 0.1583 0.7546 0.5013; 0.9974 0.6672 0.7503; 0.1611 0.9204 0.7532; 0.3298 0.9997 0.0028; 0.4994 0.2505 0.0033; 0.3306 0.1709 0.2480; 0.5039 0.4064 0.2522; 0.5039 0.2454 0.4983; 0.3308 0.1624 0.7526; 0.3311 0.4933 0.0091; 0.4987 0.7520 0.9987; 0.5032 0.9230 0.2525; 0.5071 0.7532 0.5048; 0.4994 0.9189 0.7500; 0.8344 0.2501 0.9981; 0.6689 0.1625 0.2534; 0.6726 0.9988 0.5034; 0.8338 0.2497 0.5034; 0.6685 0.1661 0.7480; 0.8377 0.4176 0.7535; 0.6648 0.4993 0.9978; 0.8408 0.7500 0.9991; 0.8374 0.9189 0.2529; 0.6741 0.5004 0.5062; 0.8349 0.7498 0.5037; 0.6736 0.6708 0.7527; 0.8389 0.9154 0.7490", "Sc": "0.3313 0.0012 0.4919; 0.5014 0.4105 0.7450; 0.3301 0.6711 0.2388; 0.3299 0.4967 0.4848; 0.3294 0.6694 0.7484; 0.6684 0.0004 0.9928; 0.8374 0.4144 0.2444; 0.6686 0.6702 0.2448", "N": "0.9987 0.0029 0.1908; 0.1616 0.2472 0.1896; 0.9971 0.1646 0.4427; 0.1458 0.4091 0.4372; 0.9987 0.0035 0.6916; 0.1647 0.2470 0.6933; 0.9992 0.1659 0.9406; 0.1667 0.4134 0.9437; 0.0151 0.5100 0.1861; 0.1534 0.7618 0.1888; 0.9983 0.6642 0.4431; 0.1497 0.9142 0.4371; 0.0013 0.5002 0.6961; 0.1506 0.7597 0.6907; 0.0022 0.6656 0.9393; 0.1658 0.9185 0.9442; 0.3315 0.0029 0.1994; 0.5026 0.2429 0.1937; 0.3306 0.1829 0.4366; 0.5189 0.4092 0.4454; 0.3294 0.9976 0.6997; 0.4984 0.2312 0.6863; 0.3328 0.1665 0.9452; 0.4966 0.4162 0.9520; 0.3339 0.4821 0.2043; 0.5008 0.7675 0.1845; 0.3329 0.6834 0.4531; 0.5152 0.9140 0.4419; 0.3200 0.4928 0.6902; 0.5137 0.7563 0.6942; 0.3299 0.6626 0.9648; 0.4860 0.9127 0.9381; 0.6701 0.9998 0.2004; 0.8335 0.2358 0.1874; 0.6707 0.1636 0.4448; 0.8341 0.4155 0.4527; 0.6708 0.9992 0.6988; 0.8337 0.2514 0.6944; 0.6658 0.1811 0.9361; 0.8367 0.4184 0.9477; 0.6553 0.4934 0.1850; 0.8473 0.7580 0.1882; 0.6692 0.6653 0.4530; 0.8344 0.9148 0.4450; 0.6803 0.5070 0.6966; 0.8361 0.7514 0.6935; 0.6687 0.6685 0.9470; 0.8484 0.9107 0.9371"}}, "run_times": ["one phase's search with PET-MAD, and its r²SCAN+rVV10 relaxations in our DFT code, 3 runs (96 atoms): 116 to 142 s each on 4 vCPUs (AMD EPYC).", "one phase's search with PET-MAD, and its r²SCAN+rVV10 relaxations in our DFT code, 3 runs (96 atoms): 97 to 118 s each on 8 vCPUs (AMD EPYC).", "one route's r²SCAN+rVV10 relaxations and elastic bands in our DFT code, with starts and steps from PET-MAD (96 atoms): 839 s on 4 vCPUs (AMD EPYC).", "r²SCAN+rVV10 single points in our DFT code, with a search for lower electronic states and Bader charges (96 atoms): 270 s on 16 vCPUs (AMD EPYC).", "the phases, bands and saddle relaxed again in r²SCAN, in our DFT code, with steps from PET-MAD (96 atoms): 370 s on 8 vCPUs (AMD EPYC).", "r²SCAN single points in our DFT code, with a search for lower electronic states (96 atoms): 137 s on 16 vCPUs (AMD EPYC).", "the phases, bands and saddle relaxed again in PBEsol, in our DFT code, with steps from PET-MAD (96 atoms): 291 s on 8 vCPUs (AMD EPYC).", "PBEsol single points in our DFT code, with a search for lower electronic states (96 atoms): 35 s on 16 vCPUs (AMD EPYC).", "the phases, bands and saddle relaxed again in LDA, in our DFT code, with steps from PET-MAD (96 atoms): 360 s on 8 vCPUs (AMD EPYC).", "LDA single points in our DFT code, with a search for lower electronic states (96 atoms): 32 s on 16 vCPUs (AMD EPYC).", "HSE06 single points in our DFT code, with a search for lower electronic states (96 atoms): 42 s on one H200."]}